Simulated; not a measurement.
{"formula": "GdAs", "space_group": "Fm-3m", "property": "the band gap in LAK, TASK, mTASK or HLE17, semilocal stand-ins for a hybrid", "method": {"name": "a meta-GGA made for gaps, starting from the crystal as relaxed in r²SCAN+rVV10", "program": "VASP 6.6.1", "settings": {"functional": "HLE17"}, "run_in": "HLE17", "in_general": "Each meta-GGA is self-consistent on the ground state's structure and magnetic order, without spin–orbit coupling. In our tests against measured gaps, mean errors for s–p semiconductors and wide-gap insulators were: TASK +0.1 and −0.5 eV, mTASK +0.4 and +0.5, LAK −0.2 and −2.4, HLE17 −0.3 and −1.7, and r²SCAN −0.6 and −2.5. All were low for oxides with empty d shells, and TASK averaged −0.7 in oxides and fluorides. VASP gives the levels, and our own scripts find the band edges. Any check in GPAW calls Libxc through a wrapper of our own for LAK and HLE17, and makes some of its PAW files afresh.", "caveats": ["In an insulator, potentials of this kind put the f levels of Gd too near the Fermi level. So a real gap that involves them usually comes out too small, and is often missing where the shell holds electrons.", "HLE17's authors scaled its exchange and correlation empirically, partly to match semiconductors' measured band gaps, and this crystal may have been among those used."]}, "notes": ["In an insulator, potentials of this kind put the f levels of Gd too near the Fermi level. So a real gap that involves them usually comes out too small, and is often missing where the shell holds electrons."], "structure": {"cell": {"a": 5.862}, "sites": [["Gd", "4a", 0, 0, 0], ["As", "4b", 0.5, 0.5, 0.5]], "relaxed_in": "r²SCAN+rVV10", "starting_structure": "a measured one from the Crystallography Open Database"}, "values": {"band_gap_in_HLE17_in_eV": 0.42, "excess_of_the_least_direct_gap_over_the_band_gap_in_HLE17_in_eV": 0.03}, "notes_on_the_results": {"notes": ["Band gap in HLE17, by VASP, on the structure and in the magnetic order that r²SCAN+rVV10 gave: 0.42 eV, indirect. The least direct gap is 0.46 eV. That is in the zone of the magnetic cell, which is twice as large as the crystal's primitive cell and folds its bands.", "Band gap in r²SCAN+rVV10 itself, by our DFT code in the ground state: none, as the valence and conduction bands overlap, by at least 0.48 eV.", "Moments within atomic spheres in HLE17: Gd 6.83 μB (r²SCAN+rVV10 has 7.03)."]}, "run_times": {"this_calculation": ["VASP, HLE17 ground state and band-edge search, including its r²SCAN start (4 atoms, 256 k-points, spin-polarised): 6.0 min on 16 vCPUs (AMD EPYC)."]}}